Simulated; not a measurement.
{"series": "TiBr4* + SiI3* → TiBr3* + SiBrI3*, on the clean faces of conductors", "what_changes": "the face", "about": "These values are gathered from the members' own records, and the series may have further members that aren't given here. A pair of members is compared in the methods that have both. The methods disagree on it if two put it in opposite orders, each by more than any stated margin, and it's otherwise too close to tell if one is within that margin. Signs are counted likewise. A percentage is null where the mean size is within the margin. Agreement between methods doesn't show that they're right.", "quantities": [{"quantity": "the reaction's energy, in eV", "methods_and_checks": ["Plane-wave PAW DFT. rev-vdW-DF2 made the structures and vibrations, from starts that learned potentials proposed, and r²SCAN+rVV10, optB88-vdW and RPBE are single points on those structures. optB88-vdW is close kin to rev-vdW-DF2, so their agreement shows little, and RPBE has no dispersion, so it binds large fragments too weakly. A star marks what is adsorbed. Each fragment is alone in its cell on a clean face, where a film that grows is crowded and rough. Energies are electronic, with no zero-point energy unless they say so. Against 9 binding energies of H, O and small molecules on Ru, Rh and Ir, derived from measurements, the mean absolute error was 0.33 eV (29% of the mean size) in rev-vdW-DF2, 0.49 (43%) in r²SCAN+rVV10, 0.33 (29%) in optB88-vdW and 0.29 (25%) in RPBE. In rev-vdW-DF2, all of them were too strong. RPBE's error is mostly that of NH₃ and two alkanes, which it binds too weakly or not at all. In rev-vdW-DF2, 7 differences between them of over 0.2 eV (0.61 on average) were 25% off, and 100% had the right sign. So rev-vdW-DF2 missed our pass mark (0.2 eV and 25%, with differences under 50% off and 85% right in sign). Trends between faces are barely tested. No measured case had a halogen, a precursor or a large ligand, or was on Mo or a compound. In all 26 whole reactions that were checked against tabulated enthalpies (of metal halides, carbonyls and RuO₄), all four methods put the way from the gaseous precursor to the film too far uphill, by a mean 1.6 to 1.9 eV a molecule (47% to 57% of the mean size). Their spread doesn't show this error, and how it's shared among the steps is unknown."], "members": [{"member": "C49-TiSi₂(021)", "note": "TiBr4* is taken as it lands from the gas, with no full bond from its Ti to the slab. A form with one may be much lower, and may be the one in which it lands on another face. SiBrI3* is taken as it lands from the gas, with no full bond from its Si to the slab. A form with one may be much lower, and may be the one in which it lands on another face. SiI3* moves an atom of the slab by 1.19 Å, so it doesn't simply lie on the face as that was cut. TiBr3* moves an atom of the slab by 1.33 Å, so it doesn't simply lie on the face as that was cut.", "rev-vdW-DF2": 0.26, "r²SCAN+rVV10": 0.08, "optB88-vdW": 0.17, "RPBE": 0.23}, {"member": "C54-TiSi₂(111)", "note": "SiBrI3* is taken as it lands from the gas, with no full bond from its Si to the slab. A form with one may be much lower, and may be the one in which it lands on another face.", "rev-vdW-DF2": 0.88, "r²SCAN+rVV10": 0.87, "optB88-vdW": 0.9, "RPBE": 0.61}, {"member": "TiSi(210)", "rev-vdW-DF2": 0.43, "r²SCAN+rVV10": 0.3, "optB88-vdW": 0.42, "RPBE": -0.01}]}, {"quantity": "the barrier, as the rise from the reactants to the highest of them, the top and the products, in eV"}]}